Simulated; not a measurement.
{"formula": "IrPtB", "space_group": "Fdd2", "property": "Mössbauer parameters", "of": {"nucleus": "193Ir"}, "method": {"name": "r²SCAN", "program": "dft", "known_error": "These runs use's own PAW data, which differ from the ground state's."}, "notes": ["Spin–orbit coupling is left out, which can move the gradients at and beside Ir and Pt. In our tests it moved some heavy elements' by next to nothing, and Bi's in Bi₂Se₃ by over half.", "Where the asymmetry is near 1, the signs and Vzz's axis say little."], "caution": "The crystal's structure or ground state is in some doubt; see the notes after the results.", "values": {"sites": {"Ir": {"isomer_shift_mm_per_s": -0.4, "quadrupole_splitting_mm_per_s": -2.02, "Vzz_1e21_V_per_m2": -11.9, "asymmetry": 0.81, "Vzz_axis": "at 63° to its shortest bond (to B)"}}}, "structure": {"cell": {"a": 8.666, "b": 10.342, "c": 6.696}, "sites": [["Ir", "16b", 0.0147, 0.1305, 0], ["Pt", "16b", 0.0722, 0.1188, 0.5775], ["B", "16b", 0.0541, 0.2306, 0.2744]], "relaxed_in": "r²SCAN", "starting_structure": "a calculated one from the Alexandria database"}, "ground_state": {"method": "r²SCAN", "program": "dft", "energy_above_hull_meV_per_atom": 40, "magnetic_order": "none"}, "notes_on_the_results": {"notes": ["The parameters are for atoms at rest. Velocities are for the γ ray of 73 keV. The splitting has the sign of eQVzz, for the ground level's tabulated quadrupole moment Q of +751 mb (Stone, IAEA, INDC(NDS)-0833, 2021).", "By Löwdin's projections in the DFT code, Ir's d orbitals hold 7.84 electrons, and dxy + dx²−y² − (dxz + dyz)/2 − dz² is +0.06, with z along the axis of Vzz. These counts move charge from anions to cations, so they compare only between sites with like neighbours, and to about 0.03 electron. A positive imbalance makes Vzz more positive, but uneven p orbitals, which aren't counted, often outweigh it.", "The isomer shift is against Ir metal, from the density at the nucleus by a straight line that is fitted to the measured shifts of 7 sites. So few sites make the known error itself unsure, and five of them are complex ions, which we calculated in salts of our own choice.", "The remaining notes are on the crystal's structure and ground state.", "The crystal lies 40 meV per atom above another structure of this formula, one from our own calculations in space group Fddd."]}, "run_times": {"this_property": ["r²SCAN single point with electric field gradients (12 atoms, 1,200 k-points): 3.8 min on 4 vCPUs (Intel Xeon).", "r²SCAN single point with electric field gradients on a coarser k-mesh as a check (12 atoms, 576 k-points): 43 s on 4 vCPUs (Intel Xeon).", "r²SCAN single point (12 atoms, 576 k-points): 46 s on 4 vCPUs (AMD EPYC).", "Together these used 21 vCPU-minutes."]}}